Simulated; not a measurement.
{"formula": "NaPaN2", "space_group": "R-3m", "property": "spin–orbit splittings at the band edges", "method": {"name": "r²SCAN with spin–orbit coupling", "program": "dft", "known_error": "In our tests on 11 semiconductors with no atom heavier than tellurium, r²SCAN's split-off energies were typically 5% under the measured ones (in Carrier and Wei, arXiv:cond-mat/0403409), while its gaps are usually too narrow, and its spin splittings have had only one test against measurement (Sakano et al., arXiv:1205.3005)."}, "notes": ["The bands, and so the gap, were made self-consistent with spin–orbit coupling, with no atom moved.", "The crystal has an inversion, which with time reversal keeps every level twofold, so no band's spins are split.", "Coordinates of k are in the reciprocal axes of the conventional cell.", "The remaining notes are on the crystal's structure and ground state.", "Few compounds of Pa have been made, so a missing competing phase is likelier than usual.", "The gap in r²SCAN is typically 20 to 30% too narrow, by our tests.", "With spin–orbit coupling a gap in r²SCAN is usually too narrow, so it needn't be nearer the real one than the gap without."], "values": {"r²SCAN_gap_without_the_coupling_eV": 2.24, "r²SCAN_gap_with_the_coupling_eV": 1.93, "valence_top_at": "zone-boundary point k = (0.5, 0, 0.5)", "conduction_bottom_at": "zone-boundary point k = (0, 0, 1.5)", "valence_spin_splitting_meV": 0, "valence_spin_splitting_coefficient_α_eV_Å": 0, "conduction_spin_splitting_meV": 0, "conduction_spin_splitting_coefficient_α_eV_Å": 0}, "structure": {"cell": {"a": 3.574, "c": 16.875}, "sites": [["Na", "3a", 0, 0, 0], ["Pa", "3b", 0, 0, 0.5], ["N", "6c", 0, 0, 0.228]], "relaxed_in": "r²SCAN", "starting_structure": "a calculated one from the Open Quantum Materials Database"}, "ground_state": {"method": "r²SCAN", "program": "dft", "energy_above_hull_meV_per_atom": 0, "magnetic_order": "none"}, "notes_on_the_results": {"notes": ["Without the coupling, neither edge is a threefold level that lies clear of the other bands, so no split-off energy is given."]}, "run_times": {"this_property": ["r²SCAN+SOC single point with band energies (4 atoms, 196 k-points, with a search for the band edges over many further k-points): 16 s on 4 vCPUs (Intel Xeon)."]}}